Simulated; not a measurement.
{"formula": "Y5Zr", "space_group": "Amm2", "property": "orbital make-up of the electronic states", "method": {"name": "r²SCAN, with Löwdin's projections of the states", "program": "our DFT code", "known_error": "In our tests on 61 crystals, our DFT code and VASP agreed within 0.05 eV on a centre and 1 point on a share nine times in ten, but another choice of orbitals often changes a share by 10 to 60% of itself, and typically moves a centre by 0.1 eV, or by 0.3 for an early metal's d and 0.7 for a metal's p."}, "notes": ["Our DFT code projects the states on free atoms' orbitals, made orthogonal by Löwdin's method, and our own script averages over energy, so counts and shares are approximate.", "A shell's centre is the mean energy of the middle 80% of its filled states, over all its element's atoms, and its marks are the means around their 10% and 90% points. Its count includes its share of the bonds, so a formally empty shell has one too.", "Energies are from the Fermi level, and states are counted down to −17 eV. A shell may have gaps between its marks, so its centre is a mean and needn't be a level. Weight in a distant band can pull a mark far out, and the centre too.", "Densities of states are of both spins, and are converged to about 5%, except beside narrow peaks and in dips. Those at the Fermi level are averaged over about 0.1 eV, so beside a steep edge they take in its tail.", "The rest of the states lies in shells that aren't named, such as most elements' outer s, or in no orbital, as between the atoms. Most metals' empty p shells aren't projected on, so their neighbours' counts and shares take in part of that weight.", "The d shell of Y is wide enough to take in part of the neighbours' states, so its weight in the filled states and at the Fermi level can be too high."], "caution": "The crystal's structure or ground state is in some doubt; see the notes after the results.", "structure": {"cell": {"a": 5.675, "b": 3.572, "c": 18.592}, "sites": [["Y", "2a", 0, 0, 0], ["Y", "2a", 0, 0, 0.3286], ["Y", "2a", 0, 0, 0.6592], ["Y", "2b", 0.5, 0, 0.213], ["Y", "2b", 0.5, 0, 0.8914], ["Zr", "2b", 0.5, 0, 0.5518]], "relaxed_in": "r²SCAN", "starting_structure": "a calculated one from the Alexandria database"}, "values": {"filled_shells": {"Y 4d": {"electrons_per_atom": 2.1, "centre_eV": -0.98, "lower_mark_eV": -2.1, "upper_mark_eV": -0.2}, "Zr 4d": {"electrons_per_atom": 3.0, "centre_eV": -0.84, "lower_mark_eV": -1.8, "upper_mark_eV": -0.2}}, "states_at_the_fermi_level_per_eV_per_atom": 1.16, "mean_states_per_eV_per_atom_in_ranges_from_the_fermi_level": {"−1.5 to 0 eV": 1.3, "−0.3 to 0 eV": 1.31, "0 to 0.3 eV": 1.09, "0 to 1.5 eV": 1.41}, "shares_at_the_fermi_level_percent": {"Y 4d": 68, "Zr 4d": 21, "the rest": 12}, "states_at_the_fermi_level_per_eV_per_atom_of_its_element": {"Y 4d": 0.95, "Zr 4d": 1.44}}, "ground_state": {"method": "r²SCAN", "program": "our DFT code", "energy_above_hull_meV_per_atom": 85, "magnetic_order": "ferromagnetic", "kind_of_order_is_decided_in_this_method": false}, "notes_on_the_results": {"notes": ["Within 1.5 eV of the Fermi level the density of states, per eV and atom and averaged over about 0.1 eV, is highest (1.96) at +1.40 eV. Within 1.5 eV of the Fermi level it is lowest (1.03) at the lower end of that range.", "The remaining notes are on the crystal's structure and ground state.", "Another structure of this formula, one from Alexandria in space group Cm, lies 12 meV per atom below the crystal.", "The magnetic order is undecided, since the lowest states are too close to rank with confidence. DFT often gives a metal weak moments that the real one lacks, so this one's may not be real."]}, "run_times": {"this_property": ["Our DFT code, r²SCAN single point with density of states, 3 runs (6 atoms, 4,332-point k-mesh for the density of states, spin-polarised): from 7.8 min to 16 min (both of those: 2,250 k-points) on 16 vCPUs (Intel Xeon), summing to 39 min."]}}